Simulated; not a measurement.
{"property": "core-level binding energies and their shifts (XPS)", "surface": "amorphous SiO₂ with 4.1 F per nm²", "species": "BCl3 (boron trichloride), after a reaction on the surface. It is split into BCl2 (bonded to the surface's O) and Cl (bonded to the surface's Si). Within the adsorbate 1 B–Cl bond opened. Within the slab 1 Si–O bond opened.", "structure_from": "r²SCAN+rVV10 in our DFT code relaxed it, after a search with a learned potential. That search was for the whole adsorbate and met this product on the way, so other products may lie lower, and the barrier to it wasn't calculated. In that functional it lies at -1.30 eV from the clean slab and the free adsorbate.", "series": ["Core levels of the products of the adsorption of BCl3 on fluorinated SiO₂, changing its form and face", "Core levels of the products of the adsorption of BCl3 on amorphous SiO₂, changing how the surface is ended"], "slab": "The slab was cut from a glass that the learned potential PET-MAD-S 1.6 quenched from the melt, and that r²SCAN+rVV10 relaxed to zero stress. Its lower part is held, and the cut bonds there are capped with H or OH. That potential chose which silanols to condense, and annealed the top, and r²SCAN+rVV10 then chose among several forms. F took the place of every silanol's OH, and one Si bears two. Here its cell has 54 O, 29 Si, 6 H, 6 F, B and 3 Cl in all, on 1.45 nm², which makes 0.69 of the added species per nm². This is one patch of 1.5 nm² of one glass, whose sites differ from each other and from other patches'. It has strained small rings, and hollows about 5 Å deep. Its highest filled level lies at its back. The clean face is metastable, as a rearranged form of a slab of 95 atoms lies about 1.6 eV lower in r²SCAN+rVV10.", "definition": "A binding energy is the energy that takes one electron out of that atom's core shell, with the other electrons relaxed and the nuclei held, as in the main line of an X-ray photoelectron spectrum (XPS). It counts from the clean face's vacuum level, with the substrate's own lines held where they are on the clean face, as spectra are aligned in practice. A measured spectrum counts from the sample's Fermi level, and so lies several eV lower, so it's the distances between the lines here, the substrate's included, that compare with one. A shift is this line less the other, so that a positive one is a higher binding energy. Its initial-state part is the change in the depth of the shell's Kohn–Sham level without a hole, and its final-state part is the rest, which is negative where the hole is better screened. Satellites, multiplets and vibrations are left out.", "method": "Plane-wave PAW DFT in VASP 6.6.1, in r²SCAN, HSE06 and PBEsol, all on that one structure, with a cutoff of 450 eV, real-space projectors, Gaussian smearing of 0.05 eV, the Γ point, and the Coulomb kernel cut off across the vacuum. The PAW files are O, Si_GW, H, F, B and Cl_GW. Each energy is the difference of two self-consistent total energies, with and without the hole (ΔSCF). The hole is spherical and has no spin, and the rest of the core is frozen. The runs have no spin. The electron leaves the slab. Our own classical correction turns the thin slab, with a hole in every cell, into a thick solid with one hole. It treats the hole as a charge in a layered dielectric (after Komsa and Pasquarello, Phys. Rev. Lett. 110, 095505, 2013), whose permittivity is the slab's own answer to a field in r²SCAN. With a hole the bands' fillings are held, with few or no empty bands, so VASP's warnings of too few bands and of their order are expected. The energy is minimised until a step gains under 3 meV, or for at most 16 steps (twice, if those still gain over 30), in PBEsol from the ground state's orbitals, and then in each other functional from the last one's. That aims at the state which grows out of the ground state, though where the hole pulls an empty level down, electrons can drift into it. Charges are Bader's, from critic2, and count the hole's own. They're only a rough guide to a shift, since a hole makes its atom's basin swell, and the border between two atoms of one element moves easily. So a species' gain of Bader electrons overstates what the hole draws from the slab, most of all where its atom is bonded to the surface. A bond here is a distance within about 0.4 Å of the sum of two covalent radii.", "scale": "The calculation gives only differences, so each functional is made to match one measured line of each element, which no shift depends on: B 1s at 199.98 eV in BCl3 gas (as given by Beach, 1985); Cl 2p3/2 at 207.39 eV in HCl gas (as given by Beach, 1985); Si 2p3/2 at 107.1 eV in SiH4 gas (our estimate from the 107.3 eV that Ozaki et al., 2016 give for Si 2p, which we take for the doublet's centre); O 1s at 539.9 eV in H2O gas (as given by Ozaki et al., 2016).", "known_errors": "Our lab check was on OH, water and small molecules on oxides, half of them on TiO₂. r²SCAN missed 14 measured shifts between two lines of one element in one sample by 0.30 eV on average, or 11% of their mean size (HSE06 by 0.31 eV and PBEsol by 0.29 eV), and by 1.1 at most, and had the right sign in 14 of the 14 of 0.2 eV or more. It missed 4 distances between lines of unlike elements by 0.34 eV on average, or 0.16% (HSE06 by 0.26 eV and PBEsol by 0.53 eV), and by 0.5 at most. That met our own marks. It had no case like this one, with such a species on this sort of substrate, so these values' errors may be larger. On the molecules by which we chose the PAW files, r²SCAN's shifts differed on average from those of all-electron PySCF, whose whole core relaxes, by 0.10 eV for B (3%; 5 molecules; 0.12 eV in the final-state part alone), 0.09 eV for Cl (3%; 7 molecules; 0.03 eV in the final-state part alone), 0.18 eV for Si (7%; 6 molecules; 0.11 eV in the final-state part alone) and 0.03 eV for O (2%; 8 molecules; 0.05 eV in the final-state part alone). In tests on a few insulators and semiconductors, a line moved by 0.03 eV on average and 0.16 at most with the holes twice as far apart, at the same coverage (21 holes, in PBEsol); by 0.03 eV on average and 0.10 at most with a thicker slab (9 holes, in PBEsol); by 0.01 eV on average and 0.08 at most with a finer k-mesh (15 holes, in PBEsol); by 0.03 eV on average and 0.13 at most with a cutoff of 600 eV and exact projectors (9 holes, in r²SCAN). Between our thin slabs of one compound, the distance of the substrate's own lines from each other varies by up to about 0.4 eV (0.7 in SrTiO₃). No shift of a surface species from a free molecule was checked against measurements, and such a one also has the error of the face's vacuum level. The lines are for this coverage, and include the field of the species in the other cells. In three PBEsol tests outside metals, a quarter of the coverage moved a line by 0.14 to 0.37 eV, or 14 to 27% of the species' change to the vacuum level. A line also depends on its structure: bonds 0.02 Å shorter moved one molecule's Hf 4f by 0.22 eV.", "substrate": {"about": "Its own lines are of a hole on one atom near the clean slab's middle, which is only 5 Å under its outermost atoms, moved by their initial-state shifts to the mean of that element's atoms there.", "binding_energy_eV": {"Si 2p3/2": {"r²SCAN": 109.51, "HSE06": 109.57, "PBEsol": 109.25}, "O 1s": {"r²SCAN": 538.8, "HSE06": 538.8, "PBEsol": 538.77}}, "standard_deviation_of_those_atoms'_levels_in_r²SCAN_eV": {"Si": 0.17, "O": 0.17}, "electronic_permittivity_in_the_slab's_middle_in_r²SCAN": 2.3, "change_of_the_vacuum_level_from_the_clean_face's_in_r²SCAN_eV": -0.06}, "lines": [{"line": "B 1s", "atom": "B1", "which_is": "B in BCl2, bonded to 2 Cl, and to O of the surface", "atoms_like_it_with_itself": 1, "bond_lengths_ang": {"Cl": [1.74, 1.77], "surface O": [1.34]}, "height_over_the_clean_face's_outermost_heavy_atom_ang": 0.3, "binding_energy_eV": {"r²SCAN": 199.64, "HSE06": 199.63, "PBEsol": 199.56}, "shifts": [{"from": "free BCl3's B bonded to 3 Cl", "eV": {"r²SCAN": -0.34, "HSE06": -0.35, "PBEsol": -0.42}, "initial-state_part_in_r²SCAN_eV": 0.07, "final-state_part_in_r²SCAN_eV": -0.41}], "in_r²SCAN": {"bader_charge_without_and_with_the_hole_e": [2.18, 1.2], "species'_gain_of_bader_electrons_with_the_hole": 0.45, "correction_for_the_hole's_images_already_included_eV": 2.36}}, {"line": "Cl 2p3/2", "atom": "Cl2", "which_is": "Cl, bonded to Si of the surface", "atoms_like_it_with_itself": 1, "bond_lengths_ang": {"surface Si": [2.03]}, "height_over_the_clean_face's_outermost_heavy_atom_ang": -1.7, "binding_energy_eV": {"r²SCAN": 206.05, "HSE06": 206.05, "PBEsol": 205.98}, "shifts": [{"from": "free BCl3's Cl bonded to B", "eV": {"r²SCAN": -0.83, "HSE06": -0.84, "PBEsol": -0.89}, "initial-state_part_in_r²SCAN_eV": 0.12, "final-state_part_in_r²SCAN_eV": -0.95}], "in_r²SCAN": {"bader_charge_without_and_with_the_hole_e": [-0.74, 0.04], "species'_gain_of_bader_electrons_with_the_hole": 0.2, "correction_for_the_hole's_images_already_included_eV": 2.14}}, {"line": "Cl 2p3/2", "atom": "Cl3", "which_is": "Cl in BCl2, bonded to B", "atoms_like_it_with_itself": 2, "bond_lengths_ang": {"B": [1.74]}, "height_over_the_clean_face's_outermost_heavy_atom_ang": 1.5, "binding_energy_eV": {"r²SCAN": 206.3, "HSE06": 206.33, "PBEsol": 206.26}, "shifts": [{"from": "free BCl3's Cl bonded to B", "eV": {"r²SCAN": -0.58, "HSE06": -0.57, "PBEsol": -0.61}, "initial-state_part_in_r²SCAN_eV": 0.01, "final-state_part_in_r²SCAN_eV": -0.59}], "in_r²SCAN": {"bader_charge_without_and_with_the_hole_e": [-0.69, 0.08], "species'_gain_of_bader_electrons_with_the_hole": 0.13, "range_of_the_like_atoms'_initial-state_shifts_from_this_one_eV": [0.0, 0.18], "correction_for_the_hole's_images_already_included_eV": 2.46}}, {"line": "Si 2p3/2", "atom": "Si4", "which_is": "surface Si bonded to 3 O, and to Cl of the species", "atoms_like_it_with_itself": 1, "bond_lengths_ang": {"O": [1.61, 1.62, 1.62], "species Cl": [2.03]}, "height_over_the_clean_face's_outermost_heavy_atom_ang": -3.4, "binding_energy_eV": {"r²SCAN": 109.41, "HSE06": 109.47, "PBEsol": 109.14}, "shifts": [{"from": "the substrate's own line", "eV": {"r²SCAN": -0.1, "HSE06": -0.1, "PBEsol": -0.11}, "initial-state_part_in_r²SCAN_eV": 0.12, "final-state_part_in_r²SCAN_eV": -0.22}], "in_r²SCAN": {"bader_charge_without_and_with_the_hole_e": [3.16, 3.22], "correction_for_the_hole's_images_already_included_eV": 2.09}}, {"line": "O 1s", "atom": "O5", "which_is": "surface O bonded to Si, and to B of the species", "atoms_like_it_with_itself": 1, "bond_lengths_ang": {"Si": [1.62], "species B": [1.34]}, "height_over_the_clean_face's_outermost_heavy_atom_ang": 0.0, "binding_energy_eV": {"r²SCAN": 539.28, "HSE06": 539.29, "PBEsol": 539.25}, "shifts": [{"from": "the substrate's own line", "eV": {"r²SCAN": 0.48, "HSE06": 0.48, "PBEsol": 0.48}, "initial-state_part_in_r²SCAN_eV": 0.35, "final-state_part_in_r²SCAN_eV": 0.13}], "in_r²SCAN": {"bader_charge_without_and_with_the_hole_e": [-1.59, -0.89], "correction_for_the_hole's_images_already_included_eV": 2.32}}], "agreement_of_the_functionals": {"shifts_whose_sign_they_agree_on": 4, "shifts_whose_sign_they_disagree_on": 0, "other_shifts_within_0.1_eV_of_zero_in_one_or_more": 1, "their_mean_span": "0.04 eV, or 9% of the shifts' mean size"}, "clean_face's_top_atoms'_binding_energies_in_r²SCAN_eV": ["Si bonded to F and 3 O, 1.6 Å deep: 109.78", "O bonded to 2 Si, 2.7 Å deep: 538.83", "Si bonded to 2 F and 2 O, 1.5 Å deep: 110.30", "Si bonded to 4 O, 2.1 Å deep: 109.64"], "structure": {"about": "In Å, with z along the outward normal. The atoms with lines are numbered, and the rest of the species and the slab's nearest atoms follow.", "cell_ang": [[12.048, 0.0, 0.0], [-0.184, 12.041, 0.0], [0.0, 0.0, 22.0]], "atoms": ["B1 0.00 0.00 0.00", "Cl2 -1.19 -2.57 -2.01", "Cl3 0.35 -1.17 1.24", "Si4 0.00 -2.76 -3.64", "O5 -1.27 0.36 -0.24", "Cl 1.33 0.71 -0.91", "O 0.70 -1.34 -3.91", "O -0.86 -3.17 -4.95", "O 1.09 -3.92 -3.36", "Si -2.01 1.23 -1.40", "O -3.58 1.16 -1.12", "F -1.56 2.74 -1.32", "O -1.58 0.70 -2.86", "Si -2.42 -3.52 -5.14", "Si 2.19 -0.77 -4.17", "Si 1.73 -4.66 -2.05", "O -3.31 -2.47 -4.29", "O 0.52 -5.11 -1.07", "O 2.15 0.85 -4.12", "F -4.42 -2.06 -1.37", "O 3.18 -1.45 -3.08"]}, "run_times": ["the ground state of a slab in VASP, in PBEsol and then r²SCAN and then HSE06, with its answer to a field (99 atoms): 946 s on 16 vCPUs (AMD EPYC).", "a core hole of a slab in VASP, in PBEsol and then r²SCAN and then HSE06, 5 runs (99 atoms): 525 to 811 s each on 16 vCPUs (AMD EPYC, Intel Xeon)."]}